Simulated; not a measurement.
{"formula": "LaGa2", "space_group": "I4_1/amd", "property": "relaxed structure and formation energy", "method": {"name": "r²SCAN", "program": "dft", "known_error": "On alloys and other crystals with few anions or none in our tests, it missed measured formation enthalpies by 0.05 eV per atom and volumes by 1.5% on average. Its competing phases and elements may have used any of our builds. Put on one zero, their energies agreed within 0.13 meV per atom in nine of ten, but about one magnetic run in fifty ended in another state."}, "notes": ["A learned potential took the relaxation's first steps, and DFT finished it. No distortion of lower symmetry was looked for, except any that an order of spins or orbitals brings, so the crystal may be unstable against one.", "The hull is built from a list of measured and predicted phases of these elements, in the same method. Most of those were relaxed by a learned potential and then loosely by DFT, which in a few left the potential's cell as it was.", "The states at the Fermi level are averaged over about 0.1 eV.", "The formation energy is relative to double hcp La and α-Ga."], "structure": {"origin_choice": 2, "cell": {"a": 4.362, "c": 15.004}, "sites": [["La", "4a", 0, 0.75, 0.125], ["Ga", "8e", 0, 0.25, 0.292]], "relaxed_in": "r²SCAN", "before_relaxation": {"source": "a calculated one from the Alexandria database", "space_group": "I4_1/amd", "origin_choice": 2, "cell": {"a": 4.365, "c": 15.131}, "sites": [["La", "4a", 0, 0.75, 0.125], ["Ga", "8e", 0, 0.25, 0.292]]}}, "values": {"formation_energy_eV_per_atom": -0.796, "energy_above_hull_meV_per_atom": 23, "cohesive_energy_eV_per_atom": 4.0, "band_gap_eV": 0.0, "states_at_fermi_level_per_eV_per_atom": 0.57, "unenhanced_sommerfeld_coefficient_mJ_per_K2_per_mol_of_atoms": 1.35, "density_g_per_cm3": 6.48, "volume_Å3_per_atom": 23.79, "magnetic_order": "none", "dimensions_of_bonding": 3, "is_polar": false, "nearest_neighbours_Å": {"Ga–Ga": 2.49, "La–Ga": 3.32}, "neighbours": {"La": "12 Ga (4 at 3.32 and 8 at 3.33 Å)", "Ga": "3 Ga (1 at 2.49 and 2 at 2.52 Å) and 6 La (2 at 3.32 and 4 at 3.33 Å)"}, "lowest_mixture_of_other_formulas": [{"formula": "La3Ga8", "space_group": "Immm", "share_of_atoms": 0.524, "formation_energy_eV_per_atom": -0.727, "structure_is_from": "Alexandria"}, {"formula": "La2Ga3", "space_group": "Cmcm", "share_of_atoms": 0.476, "formation_energy_eV_per_atom": -0.768, "structure_is_from": "Alexandria"}], "energy_above_that_mixture_meV_per_atom": -49}, "measured": ["Measured on LaGa2 (P6/mmm): Sommerfeld coefficient 1.7 mJ/(K²·mol of atoms) (specific heat).", "Measured on LaGa2 (P6/mmm): band gap 0 eV (a metal, no gap).", "Measured on LaGa2 (P6/mmm): formation enthalpy -207 kJ/mol (298.15 K, liquid gallium solution calorimetry).", "Measured on LaGa2 (P6/mmm): formation enthalpy -208 kJ/mol, or -0.717 eV per atom (give or take 0.025, by direct synthesis calorimetry).", "Measured on LaGa2 (P6/mmm): volume 23.79 Å³/atom (diffraction).", "Measured on LaGa2 (P6/mmm): volume 23.71 Å³/atom (diffraction)."], "notes_on_the_results": {"notes": ["The crystal lies 23 meV per atom above another structure of this formula, a measured one (COD 8101139) in space group P6/mmm. That structure has a formation energy of −0.819 eV per atom and 23.9 Å³ per atom, and is listed with 3 atoms in its primitive cell. On its own mesh of k-points, that structure's gap is zero in r²SCAN.", "No lower state came from starting with parallel or opposed spins."]}, "run_times": {"relaxation_and_ground_state": ["The learned potential PET-MAD, first guess at the structure, which DFT may not use (6 atoms): 16 s on 4 vCPUs (AMD EPYC).", "r²SCAN single point, 10 runs: from 6 s (6 atoms, 243 k-points, light settings) to 20 s (12 atoms, 128 k-points, spin-polarised, light settings) on 4 vCPUs (AMD EPYC), summing to 99 s.", "r²SCAN single point, 3 runs (12 atoms, spin-polarised, light settings): from 9 s (144 k-points) to 11 s (128 k-points) on 16 vCPUs (AMD EPYC), summing to 30 s.", "r²SCAN relaxation (6 atoms, 288 k-points, 4 steps): 12 s on 4 vCPUs (AMD EPYC).", "r²SCAN single point with band energies (6 atoms, 400 k-points, bands at 172 k-points): 19 s on 4 vCPUs (AMD EPYC).", "Together these used 18 vCPU-minutes."]}}